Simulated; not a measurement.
{"formula": "CaInCr2O8", "space_group": "I-4m2", "property": "orbital make-up of the electronic states", "method": {"name": "r²SCAN+U (U = 1 eV on Cr), with Löwdin's projections of the states", "program": "our DFT code", "known_error": "In our tests on eleven compounds of Cr to Ni, VASP's U, which acts on other orbitals than our DFT code's, gave the d states 1 to 9 points more of the valence edge, in one made the lowest empty state another band's, and moved the d states' centre up by up to 0.4 eV and the anion's p down by up to 0.6 in the five where those were compared, while another choice of orbitals often changes a share by 10 to 60% of itself."}, "notes": ["Our DFT code projects the states on free atoms' orbitals, made orthogonal by Löwdin's method, and our own script averages over energy, so counts and shares are approximate.", "A shell's centre is the mean energy of the middle 80% of its filled states, over all its element's atoms, and its marks are the means around their 10% and 90% points. Its count includes its share of the bonds, so a formally empty shell has one too.", "What a shell has below the lowest energy that is counted, as in the 2s bands of N, O and F, is left out, so its count can be short.", "Energies are from the valence-band top, and states are counted down to −12 eV, or −17 for In 5s. A shell may have gaps between its marks, so its centre is a mean and needn't be a level. Weight in a distant band can pull a mark far out, and the centre too.", "The U lowers the filled states of the shell that it acts on and raises the empty ones, so these figures depend on its size.", "The shares of the highest filled and the lowest empty state are means over any states that are degenerate with them. Those within 0.3 eV can differ, since a flatter band nearby can outweigh that state.", "The rest of the states lies in shells that aren't named, such as most elements' outer s, or in no orbital, as between the atoms. Most metals' empty p shells aren't projected on, so their neighbours' counts and shares take in part of that weight.", "The empty d shell of Ca is projected on for the shares, and not for the counts.", "The d shell of Ca is wide enough to take in part of the neighbours' states, so its weight in the filled states can be too high.", "These states are calculated without spin–orbit coupling, which would split In 5p.", "The remaining notes are on the crystal's structure and ground state.", "r²SCAN+U can choose the wrong magnetic order, or give one to a crystal that really has none."], "caution": "The crystal's structure or ground state is in some doubt; see the notes after the results.", "values": {"filled_shells": {"In 5s": {"electrons_per_atom": 0.6, "centre_eV": -5.96, "lower_mark_eV": -7.5, "upper_mark_eV": -0.1}, "In 5p": {"electrons_per_atom": 0.7, "centre_eV": -5.58, "lower_mark_eV": -6.6, "upper_mark_eV": -2.8}, "Cr 3d": {"electrons_per_atom": 3.9, "centre_eV": -5.33, "lower_mark_eV": -6.6, "upper_mark_eV": -2.8}, "O 2p": {"electrons_per_atom": 4.8, "centre_eV": -4.01, "lower_mark_eV": -6.2, "upper_mark_eV": -2.3}}, "shares_within_0.3_eV_of_the_valence_band_top_percent": {"Cr 3d": 51, "O 2p": 28, "In 5s": 12, "In 5p": 3, "the rest": 5}, "shares_within_0.3_eV_of_the_conduction_band_bottom_percent": {"Cr 3d": 54, "O 2p": 35, "In 5s": 3, "Ca 3d": 1, "In 5p": 1, "the rest": 6}, "shares_of_the_highest_filled_state_percent": {"Cr 3d": 51, "O 2p": 31, "In 5s": 12, "In 5p": 2, "Ca 3d": 1, "the rest": 4}, "shares_of_the_lowest_empty_state_percent": {"Cr 3d": 55, "O 2p": 31, "Ca 3d": 7, "the rest": 7}}, "structure": {"cell": {"a": 7.122, "c": 6.114}, "sites": [["Ca", "2a", 0, 0, 0], ["In", "2c", 0, 0.5, 0.25], ["Cr", "2b", 0, 0, 0.5], ["Cr", "2d", 0, 0.5, 0.75], ["O", "8i", 0.1849, 0, 0.6613], ["O", "8i", 0.32, 0, 0.0715]], "relaxed_in": "r²SCAN+U (U = 1 eV on Cr)", "starting_structure": "a calculated one from the Alexandria database"}, "ground_state": {"method": "r²SCAN+U", "program": "our DFT code", "energy_above_hull_meV_per_atom": 101, "magnetic_order": "antiferromagnetic"}, "notes_on_the_results": {"notes": ["The remaining notes are on the crystal's structure and ground state.", "The electrons with a U may settle in several states, and this is the lowest that a search found in this cell.", "In our tests on oxides of tetravalent or pentavalent Cr, so narrow a gap in r²SCAN with a U was typically a quarter of HSE06's. So it may be several times too narrow, though the only one that we could set against measurement was too wide."]}, "run_times": {"this_property": ["Our DFT code, r²SCAN+U single point with density of states, 2 runs (24 atoms, 100 k-points, 600-point k-mesh for the density of states, spin-polarised): 3.1 to 3.2 min each on 16 vCPUs (AMD EPYC).", "Of these, the runs added for the analysis of the shells (methods run: r²SCAN+U) used 52 vCPU-minutes.", "Of these, the runs added for the analysis of the band edges (methods run: r²SCAN+U) used 49 vCPU-minutes.", "A calculation may also rest on runs that weren't added for it."]}}